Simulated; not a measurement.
{"formula": "LuSBr", "space_group": "Pmmn", "property": "electronic permittivity and Born charges", "method": {"name": "HSE06 perturbation theory, with the ions held, on the structure from r²SCAN+rVV10", "program": "dft", "known_error": "In our tests of HSE06 on 19 crystals without moments, the electronic permittivity was typically 2% from the measured one, and at worst 35% too low."}, "notes": ["The indices and the reflectance, at normal incidence, hold well below the gap and above the vibrations, and the polarisability is by Clausius and Mossotti's relation. A single permittivity is a mean over directions, and the single index and the reflectance follow from the mean electronic permittivity. The principal indices are listed lowest first, and the birefringence is their spread.", "Tensors have x along a and y in the plane of a and b, and a Born tensor is that of the atom at its site's listed position, with a row for each direction of the field.", "The structure's stability wasn't tested in HSE06.", "The remaining notes are on the crystal's structure and ground state.", "The gap in r²SCAN+rVV10 is typically 20 to 30% too narrow, by our tests."], "caution": "The crystal's structure or ground state is in some doubt; see the notes after the results.", "structure": {"origin_choice": 2, "cell": {"a": 3.928, "b": 5.26, "c": 7.991}, "sites": [["Lu", "2a", 0.25, 0.25, 0.1355], ["S", "2b", 0.25, 0.75, 0.0922], ["Br", "2b", 0.25, 0.75, 0.6246]], "relaxed_in": "r²SCAN+rVV10", "starting_structure": "a calculated one from the Materials Project"}, "values": {"electronic_permittivity": 4.25, "refractive_index": 2.06, "principal_refractive_indices": [1.914, 2.118, 2.147], "birefringence": 0.232, "reflectance_below_the_gap": 0.12, "electronic_polarisability_Å3_per_formula_unit": 10.3, "electronic_permittivity_tensor": [[4.48, 0, 0], [0, 4.61, 0], [0, 0, 3.66]], "born_charges_e": [{"site": "Lu", "mean": 3.52, "tensor": [[4.0, 0, 0], [0, 4.01, 0], [0, 0, 2.55]]}, {"site": "S", "mean": -2.31, "tensor": [[-2.2, 0, 0], [0, -3.46, 0], [0, 0, -1.27]]}, {"site": "Br", "mean": -1.21, "tensor": [[-1.8, 0, 0], [0, -0.55, 0], [0, 0, -1.27]]}]}, "ground_state": {"method": "r²SCAN+rVV10", "program": "dft", "energy_above_hull_meV_per_atom": 0, "magnetic_order": "none"}, "notes_on_the_results": {"notes": ["Light that passes straight through the layers has indices of 2.118 and 2.147, which differ by 0.029.", "The remaining notes are on the crystal's structure and ground state.", "Learned potentials relaxed some other structures of this formula and put them higher, and DFT didn't calculate them, so one may still be lower."]}, "run_times": {"this_property": ["HSE06 single point (6 atoms, 18 k-points): 7 s on 16 vCPUs (AMD EPYC).", "HSE06 DFPT permittivity and Born charges with their ground state (6 atoms, 18 k-points, further k-points of its own for the field's response): 28 s on 16 vCPUs (AMD EPYC).", "Together these used 9.3 vCPU-minutes."]}}